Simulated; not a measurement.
{"formula": "InGaF6", "space_group": "R-3", "property": "effective masses", "method": {"name": "r²SCAN without spin–orbit coupling or phonons, as the bare bands' conductivity masses, averaged over each edge's carriers at 300 K", "program": "The DFT code and BoltzTraP2 26.3.1", "known_error": "We have no test on bands as narrow as its holes', whose masses depend strongly on the functional, and whose real carriers often hop as small polarons, while in our tests the electrons' masses of 12 semiconductors were 8% off HSE06's."}, "notes": ["A carrier's mass is the harmonic mean over directions.", "The distance to the next band is the least at one k-point, among the states within 0.1 eV of the edge.", "Coordinates of k are in the reciprocal axes of the conventional cell.", "The remaining notes are on the crystal's structure and ground state.", "The gap of a halide in r²SCAN is typically 25 to 35% too narrow, by our tests."], "structure": {"cell": {"a": 5.102, "c": 13.812}, "sites": [["In", "3a", 0, 0, 0], ["Ga", "3b", 0, 0, 0.5], ["F", "18f", 0.0191, 0.3793, 0.246]], "relaxed_in": "r²SCAN", "starting_structure": "a calculated one from the Alexandria database"}, "values": {"electron_mass_mₑ": 0.52, "electron_masses_by_direction_mₑ": {"in the ab plane": 0.54, "along c": 0.48}, "electron_density_of_states_mass_mₑ": 0.51, "effective_density_of_conduction_states_at_300_K_per_cm3": 9.3e+18, "conduction_bottom_at": "Γ", "distance_to_the_next_conduction_band_eV": "over 5", "hole_mass_mₑ": 6.9, "hole_masses_by_direction_mₑ": {"in the ab plane": 6.8, "along c": 7.2}, "hole_density_of_states_mass_mₑ": 13, "effective_density_of_valence_states_at_300_K_per_cm3": 1.1e+21, "valence_top_at": "zone-boundary point k = (0, 0.5, 1)", "distance_to_the_next_valence_band_eV": 0.0}, "ground_state": {"method": "r²SCAN", "program": "dft", "energy_above_hull_meV_per_atom": 0, "magnetic_order": "none"}, "notes_on_the_results": {"notes": ["Electrons, whose edge lies at Γ: 0.54 mₑ in the ab plane and 0.48 along c, with a harmonic mean of 0.52. Their density-of-states mass, with all bands and valleys, is 0.51 mₑ. At the edge's own wavevector, the next band lies 6.37 eV higher. Among the states within 0.1 eV of the edge, that vertical distance falls to about 5.97 eV."]}, "run_times": {"this_property": ["r²SCAN single point with band energies, 2 runs (8 atoms, 98 k-points): 10 s (bands at 90 k-points) and 10 s (bands at 94 k-points) on 4 vCPUs (AMD EPYC).", "r²SCAN single point with band energies, 3 runs (8 atoms, 98 k-points): from 7 s (bands at 320 k-points) to 8 s (bands at 305 k-points) on 16 vCPUs (AMD EPYC), summing to 22 s.", "BoltzTraP2, band interpolation and Boltzmann transport (8 atoms, 8 bands, 449 irreducible k-points): 9 s on 4 vCPUs (AMD EPYC).", "Together these used 7.8 vCPU-minutes."]}}